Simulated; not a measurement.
{"material": "amorphous Si₉₅Al₅ oxynitride with 50% N", "nominal_atomic_percent": {"Al": 1.94, "N": 30.62, "O": 30.62, "Si": 36.82}, "how_its_cells_were_made": "The learned potential PET-MAD-S 1.6 cooled 6 melts of about 98 atoms (starting temperature 4000 to 4300 K) at 87 to 94 K/ps, with its pressure corrected to DFT's, to 45% of their starting temperature, and then to 300 K in a few ps. VASP, in r²SCAN+rVV10 without spin, then relaxed each glass's atoms and volume at 0 K. Springs kept the hot anions from pairing. So fast a quench leaves more disorder than a real glass has, and the composition may really crystallise or unmix.", "cell": "Number 2 of 6. One cell's values scatter about the glass's.", "atoms_in_the_cell": {"Al": 2, "N": 30, "O": 30, "Si": 36}, "structure": {"method": "A learned potential's quench, last relaxed in r²SCAN+rVV10 by our DFT code.", "cubic_cell_side_angstrom": 10.714, "positions_angstrom": {"Al": [[0.81, 9.38, 1.59], [6.45, 0.63, 10.43]], "N": [[2.27, 0.39, 5.16], [6.77, 9.0, 2.67], [4.79, 4.77, 4.84], [8.79, 10.0, 8.32], [4.34, 9.83, 6.9], [8.78, 7.62, 9.16], [3.85, 8.59, 9.48], [6.01, 8.28, 5.22], [8.39, 7.2, 1.59], [9.75, 5.45, 5.45], [4.91, 10.7, 3.88], [7.44, 6.33, 6.57], [1.81, 4.65, 4.61], [10.22, 3.25, 0.1], [2.5, 0.02, 8.18], [1.87, 10.11, 0.17], [1.74, 9.05, 3.33], [1.86, 6.31, 8.96], [8.35, 1.55, 3.69], [0.64, 0.43, 2.47], [7.65, 3.62, 5.6], [7.02, 9.57, 10.57], [0.09, 1.15, 9.13], [3.25, 1.17, 2.51], [7.09, 5.8, 3.81], [4.51, 9.67, 1.24], [8.62, 7.86, 4.44], [6.07, 3.19, 3.34], [6.09, 1.09, 1.5], [6.55, 6.1, 9.37]], "O": [[0.71, 4.46, 7.09], [10.27, 0.04, 4.57], [3.2, 6.92, 4.85], [6.55, 8.66, 7.93], [2.63, 7.59, 0.69], [0.55, 9.14, 8.68], [8.15, 1.52, 9.67], [1.16, 2.81, 2.79], [8.71, 4.85, 8.03], [0.59, 7.14, 4.53], [9.99, 7.91, 6.73], [7.78, 2.89, 1.19], [3.88, 2.42, 4.74], [1.85, 2.05, 0.33], [10.3, 2.93, 5.2], [1.8, 3.54, 9.05], [9.09, 4.76, 2.18], [6.53, 5.13, 1.2], [5.61, 7.37, 0.9], [0.97, 5.1, 1.82], [3.16, 5.04, 6.98], [10.48, 8.44, 0.53], [3.41, 4.12, 2.56], [8.86, 1.57, 6.88], [1.92, 8.77, 6.08], [10.0, 5.84, 10.66], [9.41, 9.57, 2.56], [4.15, 5.72, 10.4], [9.23, 0.88, 1.29], [5.12, 0.42, 9.29]], "Si": [[8.39, 8.38, 2.82], [7.72, 5.67, 2.17], [7.77, 6.18, 8.38], [9.21, 0.95, 8.37], [10.28, 4.7, 1.06], [1.72, 1.6, 1.87], [5.72, 5.99, 0.03], [5.81, 9.36, 3.94], [7.63, 9.01, 9.14], [4.05, 10.08, 8.66], [4.68, 0.38, 2.09], [2.62, 10.15, 6.56], [7.25, 7.01, 5.02], [8.94, 2.16, 0.38], [1.92, 4.92, 8.1], [8.78, 2.29, 5.31], [1.82, 4.28, 2.94], [1.23, 10.48, 9.32], [9.61, 0.49, 2.94], [1.96, 7.96, 4.62], [1.07, 10.47, 4.05], [0.83, 2.59, 9.89], [5.58, 8.81, 6.73], [9.92, 7.13, 5.31], [4.44, 3.55, 3.69], [9.87, 8.65, 8.13], [9.44, 7.31, 0.2], [3.04, 6.86, 9.93], [3.21, 9.06, 0.28], [3.52, 0.98, 4.21], [6.03, 8.87, 1.06], [7.09, 2.14, 2.48], [6.47, 4.36, 4.55], [8.45, 4.91, 6.41], [0.36, 4.34, 5.53], [3.27, 5.35, 5.4]]}}, "density": {"method": "The volume that VASP's r²SCAN+rVV10 gave after the learned potential's quench.", "known_error": "It was 4% from the measured density (root mean square) in 45 oxide glasses and dense films.", "g_per_cm3": 2.65}, "thermal_conductivity": {"method": "Calculated by the harmonic theory of Allen and Feldman, in r²SCAN+rVV10 without spin, by our plane-wave PAW DFT code. That relaxed the cell's atoms again at its volume, to 0.003 eV/Å, and found its force constants by perturbation theory, at 500 eV and Γ. They were interpolated to 4×4×4 wavevectors, with the long-ranged forces of the Born charges. A mode's diffusivity sums its couplings to the others by the heat flux, and we gave that sum's delta function a Gaussian's standard deviation of 1.7 meV, which is four spacings of the lower half of the modes. The modes have Bose–Einstein statistics, and the structure is frozen at every temperature. Anharmonicity, the long free paths of sound waves, any electrons' heat and a film's interfaces are left out.", "known_error": "It usually reads low, and it failed its check on films. For about 55 bulk oxide glasses at room temperature, it gave a median 0.8 of the measured value, and 0.65 to 1.1 for eight in ten. About a quarter of those were measured as diffusivities, which we multiplied by our own heat capacities. For 19 oxide and nitride films the median was 0.8 too, but that range was 0.5 to 1.6, and it predicted the changes between one laboratory's films no better than assuming none. In–Zn and In–Ga–Zn oxides read 0.45 to 0.75, and no oxide of Hf or Zr could be checked. Other temperatures are nearly unchecked, and the cold values can be much lower still, as Si₃N₄'s was at 100 K.", "at_300_k_w_per_m_k": 1.04, "along_x_y_and_z_at_300_k_w_per_m_k": [1.06, 0.966, 1.09], "by_temperature_w_per_m_k": {"100 K": 0.416, "150 K": 0.641, "200 K": 0.813, "250 K": 0.942, "300 K": 1.04, "400 K": 1.18, "500 K": 1.26, "600 K": 1.31}}, "dielectric_response": {"method": "Perturbation theory in r²SCAN+rVV10 by our DFT code, on a shifted 2×2×2 mesh, with the ions' part from the harmonic modes at Γ. One soft mode can dominate that part in a cell.", "known_error": "These weren't themselves checked against measurements. In 356 oxide cells both constants were a median 2% above those of a method in VASP, whose static constant erred by about 25% against measured oxides. That one was 1.6 to 1.8 times too high for five of nine films with much La or Zr, and only 0.4 to 0.6 of the four highest measured constants, those of Nb₂O₅, SrTa₂O₆, LaLuO₃ and a bismuth borate.", "electronic_dielectric_constant": 3.06, "static_dielectric_constant": 6.38, "mean_born_charges_e": {"Al": 2.85, "N": -2.19, "O": -1.83, "Si": 3.19}}, "run_times": ["r²SCAN+rVV10 relaxation, perturbation theory with a field and Allen–Feldman sums in our DFT code (98 atoms): 320 s on 16 vCPUs (AMD EPYC)."]}